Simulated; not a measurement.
{"formula": "BaP3", "space_group": "C2/m", "property": "orbital make-up of the electronic states", "method": {"name": "r²SCAN+rVV10, with Löwdin's projections of the states", "program": "our DFT code", "known_error": "In our tests on 61 crystals, our DFT code and VASP agreed within 0.05 eV on a centre and 1 point on a share nine times in ten, but another choice of orbitals often changes a share by 10 to 60% of itself, and typically moves a centre by 0.1 eV, or by 0.3 for an early metal's d and 0.7 for a metal's p."}, "notes": ["Our DFT code projects the states on free atoms' orbitals, made orthogonal by Löwdin's method, and our own script averages over energy, so counts and shares are approximate.", "A shell's centre is the mean energy of the middle 80% of its filled states, over all its element's atoms, and its marks are the means around their 10% and 90% points. Its count includes its share of the bonds, so a formally empty shell has one too.", "Energies are from the valence-band top, and states are counted down to −17 eV. A shell may have gaps between its marks, so its centre is a mean and needn't be a level. Weight in a distant band can pull a mark far out, and the centre too.", "The shares of the highest filled and the lowest empty state are means over any states that are degenerate with them. Those within 0.3 eV can differ, since a flatter band nearby can outweigh that state.", "The rest of the states lies in shells that aren't named, such as most elements' outer s, or in no orbital, as between the atoms. Most metals' empty p shells aren't projected on, so their neighbours' counts and shares take in part of that weight.", "The empty d shell of Ba is projected on for the shares, and not for the counts.", "The d shell of Ba is wide enough to take in part of the neighbours' states, so its weight in the filled states can be too high.", "These states are calculated without spin–orbit coupling, which would split Ba 5p."], "caution": "The crystal's structure or ground state is in some doubt; see the notes after the results.", "values": {"filled_shells": {"Ba 5p": {"electrons_per_atom": 6.0, "centre_eV": -13.09, "lower_mark_eV": -13.5, "upper_mark_eV": -12.2}, "P 3p": {"electrons_per_atom": 3.8, "centre_eV": -3.25, "lower_mark_eV": -9.2, "upper_mark_eV": -0.6}}, "shares_within_0.3_eV_of_the_valence_band_top_percent": {"P 3p": 84, "Ba 5d": 9, "the rest": 7}, "shares_within_0.3_eV_of_the_conduction_band_bottom_percent": {"Ba 5d": 54, "P 3p": 29, "the rest": 17}, "shares_of_the_highest_filled_state_percent": {"P 3p": 90, "Ba 5d": 6, "the rest": 4}, "shares_of_the_lowest_empty_state_percent": {"Ba 5d": 57, "P 3p": 27, "the rest": 16}}, "structure": {"cell": {"a": 11.673, "b": 7.665, "c": 4.765, "beta": 112.65}, "sites": [["Ba", "4i", 0.173, 0, 0.314], ["P", "4i", 0.408, 0, 0.0197], ["P", "8j", 0.0839, 0.2668, 0.7095]], "relaxed_in": "r²SCAN+rVV10", "starting_structure": "a calculated one from the Materials Project"}, "ground_state": {"method": "r²SCAN+rVV10", "program": "our DFT code", "energy_above_hull_meV_per_atom": 0, "magnetic_order": "none"}, "notes_on_the_results": {"notes": ["The highest energy at which Ba 5p holds most of the states is −12.69 eV, with no empty range between that and the next filled states.", "The remaining notes are on the crystal's structure and ground state.", "At its size, the gap in r²SCAN+rVV10 is typically 20 to 40% too narrow, by our tests, and can be under half the real one."]}, "run_times": {"this_property": ["Our DFT code, r²SCAN+rVV10 single point with density of states, 2 runs (8 atoms, 175 k-points, 1,053-point k-mesh for the density of states): 11 to 28 s each on 16 vCPUs (AMD EPYC).", "Of these, the runs added for the analysis of the shells used 7.5 vCPU-minutes.", "Of these, the runs added for the analysis of the band edges used 2.9 vCPU-minutes."]}}